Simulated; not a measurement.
{"material": "amorphous Sb₃₃Ge₁₀Se₅₇", "family": "selector and phase-change alloys", "design": {"base": "Se", "second": "Ge", "second_percent": 10, "third": "Sb", "third_percent": 33, "fourth": null, "fourth_percent": 0}, "nominal_atomic_percent": {"Ge": 10.0, "Sb": 33.0, "Se": 57.0}, "method": "One cell of this glass, which learned potentials quenched from the melt and DFT then relaxed. One cell's values scatter about the glass's. The melts were cooled under a load, which was chosen to bring six trial glasses near their measured densities. So fast a quench leaves more disorder than a real glass has, and the composition may really crystallise or unmix. VASP then calculated the cells in r²SCAN+rVV10 at one k-point, without spin. A cell counts as relaxed if no force is over 0.15 eV/Å. A learned potential proposes how the ions follow a strain or a field, and directions in which it slides are pinned. That can leave one cell's modulus a fifth too high. The moduli are Voigt's averages, an upper bound. Neighbours are counted within 0.4 Å of the sum of their covalent radii but not across four-membered rings, and their means are over the atoms. The mean bond length averages each kind of bond's median. The formation energy is from the elements' crystals and molecules, whose runs had their own cutoff and k-meshes, with no correction. The electrons' responses are plain r²SCAN's. The spectrum is of independent electrons on a finer mesh, with the empty bands raised by HSE06's shift. Tauc's line is fitted where α is 100,000 to 400,000 per cm. The index is at 1550 nm, from that spectrum alone. The index leaves out the defects' absorption, below the Tauc gap or under 0.25 eV in r²SCAN. A nearly gapless cell's index can be a fifth from the others'.", "check_against_measurements": {"summary": "Against measurements on chalcogenide films and glasses, this method's mean error, and its root-mean-square error in a change, were: density 3% low and 4% (32 cases, and 1 with no value); Young's modulus 14% low and 20% (32 cases); index 7% high and 11% (18 cases); dielectric constant κ 4% high and 24% (8 cases, and 2 with no value); Tauc gap 22% low and 29% (27 cases). Over amorphous materials of all sorts, they were 1% high and 2% for 50 bond lengths, and 1% high and 13% for 53 coordination numbers. Between like materials the Tauc gap did no better than predicting no change. There were too few cases to judge dielectric constant κ. No formation energy or thermal conductivity was compared.", "properties": {"density": {"bar": "met", "least_change_taken_as_resolved": "10%"}, "Young's modulus": {"bar": "missed, with an error in a change of 20%, against a bar of 13% and 44% for predicting no change", "least_change_taken_as_resolved": "22%"}, "refractive index": {"bar": "missed, with an error in a change of 11%, against a bar of 3.5% and 22% for predicting no change", "least_change_taken_as_resolved": "13%"}, "mean bond length": {"bar": "missed, with an error in a change of 2.7% among films, against a bar of 2% and 22% for predicting no change", "least_change_taken_as_resolved": "4%"}, "mean coordination number": {"bar": "missed, with an error in a change of 13% (15% among films), against a bar of 10% and 69% for predicting no change", "least_change_taken_as_resolved": "17%"}}, "failed": {"Tauc gap, between like materials": "an error in a change of 29%, against a bar of 9% and 24% for predicting no change"}}, "atoms_in_the_cell": {"Ge": 10, "Sb": 34, "Se": 58}, "density_g_per_cm3": 4.909, "youngs_modulus_gpa": 18.284, "mean_coordination": 2.549, "mean_bond_length_angstrom": 2.583, "formation_energy_ev_per_atom": -0.163, "static_dielectric_constant": 17.446, "refractive_index": 3.071, "tauc_gap_ev": 1.376, "bulk_modulus_gpa": 13.956, "shear_modulus_gpa": 7.133, "electronic_dielectric_constant": 8.985, "hse06_gap_between_levels_at_gamma_ev": 1.524, "failures": [], "structure_from_the_learned_potential": {"cubic_cell_side_angstrom": 14.496, "positions_angstrom": {"Ge": [[4.03, 8.226, 11.701], [13.577, 12.087, 1.969], [2.521, 0.357, 7.774], [13.747, 5.248, 7.13], [12.671, 7.654, 12.638], [0.254, 8.996, 6.723], [5.887, 13.042, 13.75], [5.023, 12.782, 3.107], [6.304, 4.009, 9.338], [9.681, 9.514, 0.007]], "Sb": [[10.263, 12.676, 2.504], [11.223, 7.762, 4.981], [12.083, 6.171, 1.697], [6.03, 2.46, 13.821], [3.709, 8.113, 0.636], [2.308, 3.664, 0.753], [11.554, 7.363, 9.411], [6.336, 14.467, 5.728], [12.658, 11.883, 11.664], [8.225, 4.523, 2.783], [5.873, 9.151, 4.433], [8.923, 3.217, 5.279], [11.911, 0.115, 6.342], [8.315, 8.764, 11.63], [2.601, 11.503, 10.987], [12.58, 3.868, 3.475], [6.067, 8.581, 8.857], [0.904, 4.406, 4.213], [10.867, 1.523, 4.017], [2.379, 11.582, 6.174], [5.587, 0.108, 9.945], [8.328, 4.258, 13.456], [9.753, 13.123, 9.09], [3.934, 6.078, 3.827], [7.614, 0.96, 1.2], [5.8, 10.227, 11.543], [14.405, 1.001, 13.767], [12.55, 4.261, 13.438], [13.244, 0.376, 10.008], [2.236, 12.053, 0.761], [3.046, 3.764, 8.543], [8.837, 9.839, 6.75], [8.153, 7.087, 7.446], [9.691, 3.753, 9.849]], "Se": [[7.837, 2.221, 8.811], [9.626, 3.033, 1.118], [6.796, 2.079, 4.23], [9.16, 10.307, 2.168], [10.838, 6.371, 11.871], [12.422, 9.004, 7.133], [4.222, 13.698, 12.115], [0.642, 10.226, 4.744], [12.786, 12.358, 9.077], [11.648, 5.259, 5.849], [4.505, 3.373, 10.692], [1.584, 10.198, 8.284], [13.277, 7.743, 3.427], [7.215, 12.648, 9.768], [2.04, 6.755, 2.167], [4.059, 13.123, 8.381], [0.783, 13.74, 2.143], [11.88, 12.833, 0.474], [1.989, 9.38, 12.353], [3.589, 10.941, 2.803], [0.649, 12.913, 12.129], [9.824, 2.562, 12.159], [3.913, 7.3, 9.495], [2.444, 1.465, 13.87], [13.626, 2.925, 0.996], [7.685, 5.411, 10.708], [0.341, 10.296, 1.005], [12.003, 8.879, 0.106], [1.036, 6.748, 6.617], [11.613, 1.732, 8.402], [9.577, 13.404, 6.454], [13.987, 2.786, 11.823], [3.992, 14.289, 4.591], [5.77, 10.755, 14.172], [0.294, 3.224, 6.499], [4.19, 6.407, 13.236], [5.477, 4.92, 7.391], [8.084, 7.833, 14.08], [13.293, 8.851, 10.671], [2.1, 2.464, 3.099], [5.681, 7.286, 2.184], [6.205, 10.407, 6.898], [3.889, 2.033, 6.775], [7.157, 12.533, 4.086], [4.886, 3.955, 1.133], [9.748, 6.702, 2.634], [13.117, 5.239, 9.373], [9.5, 10.894, 12.586], [12.285, 11.864, 3.976], [9.6, 10.454, 9.135], [1.676, 1.554, 9.586], [0.884, 13.721, 6.485], [3.799, 8.074, 5.505], [4.93, 14.192, 1.167], [11.558, 14.246, 11.936], [7.993, 14.051, 13.396], [7.405, 7.063, 4.971], [14.386, 6.204, 13.333]]}}, "structure_relaxed_by_dft": {"cubic_cell_side_angstrom": 14.729, "positions_angstrom": {"Ge": [[4.296, 8.443, 11.894], [13.71, 12.361, 1.845], [2.662, 0.688, 8.229], [14.203, 5.416, 7.206], [12.862, 7.718, 12.946], [13.992, 9.207, 7.41], [6.112, 13.191, 14.181], [4.96, 12.985, 3.271], [6.678, 4.031, 9.378], [9.889, 9.601, 14.578]], "Sb": [[10.299, 12.816, 2.188], [11.12, 7.3, 4.874], [12.074, 5.469, 1.976], [6.054, 2.496, 13.947], [4.06, 8.229, 0.697], [2.296, 3.737, 0.644], [12.314, 7.542, 9.552], [6.322, 14.717, 5.885], [13.002, 12.098, 11.736], [8.079, 4.582, 2.76], [5.832, 9.134, 4.39], [8.812, 3.344, 5.333], [11.936, 0.034, 6.226], [8.504, 9.089, 11.605], [2.672, 11.604, 11.129], [12.724, 3.565, 4.11], [6.242, 8.802, 9.0], [1.17, 4.809, 4.184], [10.684, 1.551, 4.079], [2.163, 11.855, 6.958], [6.039, 0.162, 10.42], [8.428, 4.222, 13.711], [9.945, 13.298, 9.178], [3.891, 5.887, 4.029], [7.447, 1.052, 1.328], [5.998, 10.524, 11.731], [14.635, 1.056, 13.872], [12.735, 4.246, 13.681], [13.582, 0.251, 9.867], [2.217, 12.194, 0.804], [3.282, 4.047, 8.664], [8.871, 10.049, 6.831], [8.181, 7.244, 7.547], [10.032, 3.757, 10.146]], "Se": [[8.263, 2.287, 8.868], [9.511, 2.945, 1.16], [6.64, 2.172, 4.465], [9.264, 10.416, 1.987], [11.107, 6.599, 11.778], [11.75, 9.381, 6.153], [4.668, 14.011, 12.508], [0.191, 10.768, 5.718], [13.006, 12.476, 9.113], [11.947, 4.986, 6.268], [4.836, 3.389, 10.685], [1.547, 10.483, 9.071], [13.168, 7.364, 3.333], [7.428, 12.803, 9.898], [2.365, 6.759, 2.092], [4.218, 13.731, 8.89], [0.706, 13.987, 2.013], [12.038, 12.984, 0.259], [2.232, 9.468, 12.606], [3.497, 11.162, 2.931], [0.742, 13.1, 12.181], [9.929, 2.502, 12.429], [4.087, 7.555, 9.653], [2.46, 1.492, 14.06], [13.763, 2.826, 0.921], [8.05, 5.42, 10.792], [0.257, 10.502, 1.09], [12.099, 8.754, 0.205], [0.449, 7.332, 6.309], [11.919, 1.622, 8.321], [9.635, 13.562, 6.561], [14.111, 2.838, 11.976], [3.95, 14.464, 4.805], [6.078, 10.865, 14.373], [0.801, 3.593, 6.529], [4.65, 6.639, 13.407], [5.944, 5.042, 7.441], [8.283, 7.988, 13.993], [13.747, 9.004, 11.13], [2.151, 2.678, 3.038], [6.095, 7.633, 2.126], [6.119, 10.485, 7.053], [3.988, 2.201, 6.948], [7.127, 12.78, 4.197], [4.913, 4.075, 0.904], [9.678, 6.499, 2.111], [13.866, 5.423, 9.532], [9.823, 11.072, 12.72], [12.332, 12.198, 3.764], [9.835, 10.641, 9.177], [1.709, 2.109, 9.813], [0.917, 14.18, 7.2], [3.779, 8.016, 5.5], [4.882, 14.303, 1.249], [11.931, 14.486, 11.869], [8.314, 14.098, 14.176], [7.613, 7.288, 5.031], [14.527, 6.216, 13.661]]}}, "run_times": ["melt and quench on a learned NEP in LAMMPS, and an anneal on PET-MAD-S 1.6, 6 runs (98 to 102 atoms): 670 to 1,754 s each on 4 vCPUs (AMD EPYC, Intel Xeon).", "r²SCAN+rVV10 relaxation in VASP, 6 runs (98 to 102 atoms): 1,264 to 2,294 s each on 16 vCPUs (AMD EPYC).", "r²SCAN response to a field in VASP, 4 runs (98 to 102 atoms): 1,720 to 3,910 s each on 16 vCPUs (AMD EPYC, Intel Xeon).", "r²SCAN+rVV10 force constants in VASP, 4 runs (98 to 102 atoms): 504 to 947 s each on 16 vCPUs (AMD EPYC, Intel Xeon).", "r²SCAN+rVV10 elastic constants in VASP, 6 runs (98 to 102 atoms): 693 to 1,684 s each on 16 vCPUs (AMD EPYC, Intel Xeon).", "HSE06 levels in VASP, 4 runs (98 to 102 atoms): 210 to 241 s each on 16 vCPUs (AMD EPYC, Intel Xeon).", "r²SCAN optical spectrum in VASP, 4 runs (98 to 102 atoms): 448 to 582 s each on 16 vCPUs (AMD EPYC, Intel Xeon)."]}